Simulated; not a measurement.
{"formula": "Cs2Zn(SO4)2·6H2O", "space_group": "P2_1/c", "property": "electric field gradients and quadrupole couplings", "method": {"name": "r²SCAN", "program": "dft", "known_error": "In our tests on 74 crystals, 83 quadrupole couplings of various elements lay typically 10% from the measured ones, and within 25% four times in five, though small ones can be far off."}, "notes": ["The gradients are for atoms at rest. Vzz is the tensor's principal value of largest size. A coupling is the size of eQVzz/h, for the isotope's tabulated quadrupole moment Q (Stone, IAEA, INDC(NDS)-0833, 2021). A site's number counts its element's sites in the structure's order.", "Our tests had no ²H. Where water or a CH₃, NH₃ or NH₄ group turns, a measured coupling is an average, and can be far smaller.", "The remaining notes are on the crystal's structure and ground state.", "The gap in r²SCAN is typically 20 to 30% too narrow, by our tests."], "caution": "Some of these results are doubtful; see the notes after them.", "values": {"sites": {"Cs": {"Vzz_1e21_V_per_m2": 2.87, "asymmetry": 0.99, "isotope": "133Cs", "quadrupole_coupling_size_MHz": 0.238, "highest_NQR_line_MHz": 0.046}, "Zn": {"Vzz_1e21_V_per_m2": -2.84, "asymmetry": 0.69, "Vzz_axis": "towards a neighbouring O", "isotope": "67Zn", "quadrupole_coupling_size_MHz": 8.39, "highest_NQR_line_MHz": 2.34}, "H1": {"Vzz_1e21_V_per_m2": 3.31, "asymmetry": 0.11, "isotope": "2H", "quadrupole_coupling_size_MHz": 0.229, "highest_NQR_line_MHz": 0.178}, "H2": {"Vzz_1e21_V_per_m2": 3.31, "asymmetry": 0.12, "isotope": "2H", "quadrupole_coupling_size_MHz": 0.229, "highest_NQR_line_MHz": 0.178}, "H3": {"Vzz_1e21_V_per_m2": 3.44, "asymmetry": 0.12, "isotope": "2H", "quadrupole_coupling_size_MHz": 0.238, "highest_NQR_line_MHz": 0.185}, "H4": {"Vzz_1e21_V_per_m2": 3.27, "asymmetry": 0.12, "isotope": "2H", "quadrupole_coupling_size_MHz": 0.226, "highest_NQR_line_MHz": 0.176}, "H5": {"Vzz_1e21_V_per_m2": 3.22, "asymmetry": 0.13, "isotope": "2H", "quadrupole_coupling_size_MHz": 0.222, "highest_NQR_line_MHz": 0.174}, "H6": {"Vzz_1e21_V_per_m2": 3.4, "asymmetry": 0.12, "isotope": "2H", "quadrupole_coupling_size_MHz": 0.235, "highest_NQR_line_MHz": 0.183}, "S": {"Vzz_1e21_V_per_m2": -0.64, "asymmetry": 0.88, "isotope": "33S", "quadrupole_coupling_size_MHz": 1.07, "highest_NQR_line_MHz": 0.599}, "O1": {"Vzz_1e21_V_per_m2": -13.2, "asymmetry": 0.71, "isotope": "17O", "quadrupole_coupling_size_MHz": 8.17, "highest_NQR_line_MHz": 2.27}, "O2": {"Vzz_1e21_V_per_m2": 13.6, "asymmetry": 0.14, "isotope": "17O", "quadrupole_coupling_size_MHz": 8.44, "highest_NQR_line_MHz": 2.52}, "O3": {"Vzz_1e21_V_per_m2": -12.9, "asymmetry": 0.79, "isotope": "17O", "quadrupole_coupling_size_MHz": 7.99, "highest_NQR_line_MHz": 2.19}, "O4": {"Vzz_1e21_V_per_m2": 13.5, "asymmetry": 0.05, "isotope": "17O", "quadrupole_coupling_size_MHz": 8.37, "highest_NQR_line_MHz": 2.51}, "O5": {"Vzz_1e21_V_per_m2": -12.8, "asymmetry": 0.68, "isotope": "17O", "quadrupole_coupling_size_MHz": 7.95, "highest_NQR_line_MHz": 2.22}, "O6": {"Vzz_1e21_V_per_m2": 13.4, "asymmetry": 0.11, "isotope": "17O", "quadrupole_coupling_size_MHz": 8.29, "highest_NQR_line_MHz": 2.48}, "O7": {"Vzz_1e21_V_per_m2": 13.5, "asymmetry": 0.16, "isotope": "17O", "quadrupole_coupling_size_MHz": 8.38, "highest_NQR_line_MHz": 2.5}}}, "structure": {"cell": {"a": 6.37, "b": 12.784, "c": 9.281, "beta": 106.84}, "sites": [["Cs", "4e", 0.355, 0.1449, 0.6291], ["Zn", "2a", 0, 0, 0], ["H", "4e", 0.0163, 0.6826, 0.6529], ["H", "4e", 0.0741, 0.5962, 0.7773], ["H", "4e", 0.0875, 0.1294, 0.2354], ["H", "4e", 0.3176, 0.0991, 0.2092], ["H", "4e", 0.3083, 0.6392, 0.5235], ["H", "4e", 0.3329, 0.5603, 0.4026], ["S", "4e", 0.2588, 0.6455, 0.1047], ["O", "4e", 0.0105, 0.1089, 0.8278], ["O", "4e", 0.0579, 0.6817, 0.1413], ["O", "4e", 0.1615, 0.1127, 0.1593], ["O", "4e", 0.1995, 0.5788, 0.9689], ["O", "4e", 0.294, 0.5644, 0.4972], ["O", "4e", 0.3865, 0.7373, 0.0811], ["O", "4e", 0.3972, 0.5833, 0.2331]], "relaxed_in": "r²SCAN", "starting_structure": "a measured one from the Crystallography Open Database"}, "ground_state": {"method": "r²SCAN", "program": "dft", "energy_above_hull_meV_per_atom": 0, "magnetic_order": "none"}, "notes_on_the_results": {"notes": ["Where the asymmetry is near 1, Vzz's sign and axis say little."]}, "run_times": {"this_property": ["r²SCAN single point with electric field gradients (62 atoms, 63 k-points): 21 s on 16 vCPUs (AMD EPYC)."]}}